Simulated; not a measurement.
{"formula": "Mg3MnBr8", "space_group": "R-3m", "property": "refractive index and optical absorption", "method": {"name": "r²SCAN+U+rVV10 by independent particles, moved to HSE06's gap, without excitons, local fields, phonons or spin–orbit coupling", "program": "dft", "known_error": "We have no test on magnets, and in our tests on 54 other crystals with direct gaps over 1.2 eV, it missed the refractive index measured below the gap by 3% on average."}, "notes": ["In a magnet one shift for all transitions is crude, and those within an ion's own shell, which colour many such crystals, are missing. Local fields would lower the index and the absorption most for light polarised perpendicular to its layers. In our tests on four layered semiconductors, that index less the one within the layers was 0.2 to 0.6 too high, so a large birefringence may be half the real one, and a small one many times too small or of the wrong sign.", "The onsets share the error of HSE06's gap. We have no test on such salts of divalent manganese, and in our tests on ten ionic halides without moments, to which it gave 4 to 6 eV, HSE06 was 1.1 to 2.6 eV narrower than the measured band gap.", "The remaining notes are on the crystal's structure and ground state.", "In our tests on five chlorides and bromides, the gap in r²SCAN with a U was up to 1.5 eV too narrow.", "r²SCAN+U+rVV10 can choose the wrong magnetic order, or give one to a crystal that really has none."], "caution": "Some of these results are doubtful; see the notes after them.", "structure": {"cell": {"a": 7.673, "c": 18.827}, "sites": [["Mg", "9d", 0.5, 0, 0.5], ["Mn", "3b", 0, 0, 0.5], ["Br", "6c", 0, 0, 0.2462], ["Br", "18h", 0.1655, 0.8345, 0.0867]], "relaxed_in": "r²SCAN+U+rVV10 (U = 1.7 eV on Mn)", "starting_structure": "a calculated one from the Alexandria database"}, "values": {"refractive_index_at_long_wavelengths": 1.85, "electronic_permittivity": 3.43, "refractive_index_at_589_nm": 1.89, "refractive_index_at_589_nm_by_polarisation": {"across c": 1.9, "along c": 1.86}, "birefringence_at_long_wavelengths": 0.03, "birefringence_at_589_nm": 0.033, "abbe_number": 37, "onset_of_direct_absorption_at_1_per_μm_eV": 5.56, "onset_above_band_gap_eV": 0.73, "onset_of_direct_absorption_at_10_per_μm_eV": 5.88, "direct_absorption_at_589_nm_per_μm": 0, "efficiency_of_an_ideal_solar_cell_0.5_μm_thick_by_direct_absorption_percent": 0.0}, "ground_state": {"method": "r²SCAN+U+rVV10", "program": "dft", "energy_above_hull_meV_per_atom": 1, "magnetic_order": "antiferromagnetic"}, "notes_on_the_results": {"notes": ["Every transition is moved up by 0.73 eV, which makes the least direct gap 4.84 eV, as in HSE06. That is also its band gap.", "The transition across r²SCAN+U+rVV10's least direct gap is forbidden or nearly so: its Kane energy 2|p|²/m is under 0.01 eV. The first transition at that point whose mean Kane energy is 1 eV or more lies 0.97 eV higher.", "Direct absorption that is under 1 per μm, but can still matter in a thick piece, begins at the least direct gap of 4.84 eV.", "Some polarisation reaches 1 per μm at 5.19 eV, but from 5.23 to 5.52 eV none does, and only at 5.63 eV do they all. By axis, it is first reached at 5.55 eV across c and 5.63 eV along c. In between, the strongest absorption falls back to 0.33 per μm, at 5.42 eV.", "Up to 12 eV, the mean ε₂, smoothed by 0.1 eV, has a peak of 7.1 at 8.5 eV.", "A weaker band lies below the main absorption, and the onset at 1 per μm may be either's.", "The remaining notes are on the crystal's structure and ground state.", "The crystal's relaxation began in space group C2/m with 12 atoms in the primitive cell, and ended within 0.03 Å of the higher symmetry of space group R-3m.", "The spins lie 7.7 Å or more apart and hardly couple, so they would be paramagnetic at all but the lowest temperatures."]}, "run_times": {"this_property": ["HSE06 single point with band energies (24 atoms, 8 k-points, bands at 5 k-points, spin-polarised): 49 s on 16 vCPUs (AMD EPYC).", "r²SCAN+U+rVV10 single point with independent-particle optics (24 atoms, 64 k-points, 226 bands, k·p interpolation between the k-points, spin-polarised): 97 s on 16 vCPUs (AMD EPYC).", "r²SCAN+U+rVV10 single point with independent-particle optics (24 atoms, 64 k-points, 1 k-point for the optics, 67 empty bands, spin-polarised): 68 s on 16 vCPUs (Intel Xeon).", "Together these used 57 vCPU-minutes."]}}